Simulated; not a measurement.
{"formula": "NaBa4CuO4(CO3)2", "space_group": "I-42m", "property": "Raman spectrum", "method": {"name": "harmonic modes at Γ, from force constants, Born charges and Raman tensors by perturbation theory in r²SCAN, with Placzek's formula for a powder's areas at 532 nm and 300 K, off resonance", "program": "The DFT code, with our own scripts for the modes, their symmetries and their areas", "known_error": "In our tests on 40 insulators, half of 110 measured Raman lines were met within 1.4%, and nine in ten within 7%; the line of largest area was the one that is measured strongest in 8 of 10 crystals (whose spectra we took from memory), and no efficiency was set against a measured one."}, "notes": ["Strongest means of largest area. Widths aren't calculated, and a narrow line may stand taller.", "Only a few kinds of bond are examined in naming a mode's motion, so it may also stretch others.", "Copper's filled 3d levels lie too high in r²SCAN, which often makes the gap far too narrow, so the electrons' response may be several times too large.", "Stability away from Γ wasn't calculated.", "The remaining notes are on the crystal's structure and ground state.", "In our tests on oxides and fluorides of Cu or Ag that is beyond divalent, the gap in r²SCAN was typically 45 to 65% narrower than HSE06's, which may itself be too wide."], "caution": "Some of these results are doubtful; see the notes after them.", "values": {"lines_allowed_by_symmetry": 33, "strongest_line_cm-1": 618, "strongest_line_percent_of_area": 36, "strongest_line_efficiency_1e-9_per_cm_per_sr": 220, "total_efficiency_1e-9_per_cm_per_sr": 600, "lines": [{"frequency_cm-1": 41, "symmetry": "E", "area_percent_of_strongest": null, "kinetic_energy_and_motion": "O 82%; turns CO₃ groups"}, {"frequency_cm-1": 75, "symmetry": "E", "area_percent_of_strongest": 1, "kinetic_energy_and_motion": "Ba 92%"}, {"frequency_cm-1": 102, "symmetry": "B1", "area_percent_of_strongest": 31, "kinetic_energy_and_motion": "Ba 84%, O 16%"}, {"frequency_cm-1": 108, "symmetry": "E", "area_percent_of_strongest": 1, "kinetic_energy_and_motion": "Ba 90%"}, {"frequency_cm-1": 113, "symmetry": "E", "area_percent_of_strongest": 4, "kinetic_energy_and_motion": "Ba 94%"}, {"frequency_cm-1": 134, "symmetry": "B2", "area_percent_of_strongest": "<1", "kinetic_energy_and_motion": "O 45%, Ba 31%"}, {"frequency_cm-1": 154, "symmetry": "E", "area_percent_of_strongest": 1, "kinetic_energy_and_motion": "O 75%; shifts CO₃ groups"}, {"frequency_cm-1": 157, "symmetry": "E", "area_percent_of_strongest": 1, "kinetic_energy_and_motion": "O 35%, Cu 35%, Ba 21%"}, {"frequency_cm-1": 158, "symmetry": "A1", "area_percent_of_strongest": 9, "kinetic_energy_and_motion": "Ba 59%, O 33%"}, {"frequency_cm-1": 159, "symmetry": "B1", "area_percent_of_strongest": 11, "kinetic_energy_and_motion": "O 84%, Ba 16%; turns CO₃ groups"}, {"frequency_cm-1": 169, "symmetry": "A1", "area_percent_of_strongest": 13, "kinetic_energy_and_motion": "O 51%, Ba 40%; shifts CO₃ groups"}, {"frequency_cm-1": 170, "symmetry": "E", "area_percent_of_strongest": "<1", "kinetic_energy_and_motion": "O 84%"}, {"frequency_cm-1": 185, "symmetry": "E", "area_percent_of_strongest": 1, "kinetic_energy_and_motion": "O 88%"}, {"frequency_cm-1": 192, "symmetry": "B2", "area_percent_of_strongest": "<1", "kinetic_energy_and_motion": "Cu 67%, O 25%"}, {"frequency_cm-1": 213, "symmetry": "E", "area_percent_of_strongest": 49, "kinetic_energy_and_motion": "O 98%"}, {"frequency_cm-1": 229, "symmetry": "A1", "area_percent_of_strongest": "<1", "kinetic_energy_and_motion": "O 98%"}, {"frequency_cm-1": 255, "symmetry": "B2", "area_percent_of_strongest": "<1", "kinetic_energy_and_motion": "Na 90%"}, {"frequency_cm-1": 266, "symmetry": "E", "area_percent_of_strongest": "<1", "kinetic_energy_and_motion": "Na 85%"}, {"frequency_cm-1": 374, "symmetry": "B2", "area_percent_of_strongest": "<1", "kinetic_energy_and_motion": "O 82%, Cu 16%"}, {"frequency_cm-1": 402, "symmetry": "E", "area_percent_of_strongest": "<1", "kinetic_energy_and_motion": "O 82%, Cu 17%"}, {"frequency_cm-1": 457, "symmetry": "B1", "area_percent_of_strongest": 30, "kinetic_energy_and_motion": "O 100%"}, {"frequency_cm-1": 512, "symmetry": "B2", "area_percent_of_strongest": 5, "kinetic_energy_and_motion": "O 100%; stretches Cu–O"}, {"frequency_cm-1": 606, "symmetry": "E", "area_percent_of_strongest": "<1", "kinetic_energy_and_motion": "O 72%, Cu 28%; stretches Cu–O"}, {"frequency_cm-1": 618, "symmetry": "A1", "area_percent_of_strongest": 100, "kinetic_energy_and_motion": "O 100%; stretches Cu–O"}, {"frequency_cm-1": 674, "symmetry": "A1", "area_percent_of_strongest": "<1", "kinetic_energy_and_motion": "O 91%; bends CO₃ groups"}, {"frequency_cm-1": 677, "symmetry": "B2", "area_percent_of_strongest": "<1", "kinetic_energy_and_motion": "O 91%; bends CO₃ groups"}, {"frequency_cm-1": 695, "symmetry": "E", "area_percent_of_strongest": "<1", "kinetic_energy_and_motion": "O 92%; bends CO₃ groups"}, {"frequency_cm-1": 861, "symmetry": "E", "area_percent_of_strongest": "<1", "kinetic_energy_and_motion": "C 80%, O 20%; bends CO₃ groups"}, {"frequency_cm-1": 1080, "symmetry": "B2", "area_percent_of_strongest": "<1", "kinetic_energy_and_motion": "O 100%; stretches C–O symmetrically"}, {"frequency_cm-1": 1080, "symmetry": "A1", "area_percent_of_strongest": 14, "kinetic_energy_and_motion": "O 100%; stretches C–O symmetrically"}, {"frequency_cm-1": 1410, "symmetry": "A1", "area_percent_of_strongest": 1, "kinetic_energy_and_motion": "C 73%, O 27%; stretches C–O antisymmetrically"}, {"frequency_cm-1": 1418, "symmetry": "B2", "area_percent_of_strongest": "<1", "kinetic_energy_and_motion": "C 72%, O 28%; stretches C–O antisymmetrically"}, {"frequency_cm-1": 1448, "symmetry": "E", "area_percent_of_strongest": "<1", "kinetic_energy_and_motion": "C 73%, O 27%; stretches C–O antisymmetrically"}], "optical_modes_by_where_symmetry_allows_them": {"Raman": "7A1 + 3B1", "Raman and infrared": "8B2 + 15E", "neither Raman nor infrared": "3A2"}, "mean_electronic_permittivity": 3.5}, "structure": {"cell": {"a": 5.826, "c": 15.427}, "sites": [["Na", "2a", 0, 0, 0], ["Ba", "8h", 0, 0.5, 0.1173], ["Cu", "2b", 0, 0, 0.5], ["C", "4e", 0, 0, 0.2322], ["O", "4e", 0, 0, 0.148], ["O", "8i", 0.1367, 0.1367, 0.2722], ["O", "8i", 0.2229, 0.2229, 0.5024]], "relaxed_in": "r²SCAN", "starting_structure": "a calculated one from the Materials Project"}, "ground_state": {"method": "r²SCAN", "program": "dft", "energy_above_hull_meV_per_atom": 0, "magnetic_order": "none"}, "notes_on_the_results": {"notes": ["Its lines under 50 cm⁻¹ aren't counted among the strongest, in the shares or in the efficiencies. They lie close to the laser's own line, and their areas go nearly as the inverse square of an unsure frequency. As calculated, and in percent of the strongest line above 50 cm⁻¹, the area is 115 at 41 cm⁻¹.", "In the vibration at 618 cm⁻¹, with the largest move of an atom taken as 0.1 Å, the first-order changes of length include +0.10 Å for Cu–O (1.84 Å long) and −0.10 to 0.00 Å for Na–O (2.28 Å long).", "For the three strongest lines above 50 cm⁻¹, the sites with at least 15% of the kinetic energy are: O3 (100%) in the A1 line at 618 cm⁻¹; O3 (84%) in the E line at 213 cm⁻¹; Ba (84%) and O2 (16%) in the B1 line at 102 cm⁻¹. An element's sites are numbered in the structure's order.", "With a least direct gap of only 2.04 eV in r²SCAN, the Raman strengths are rough, and in our test a gap of 1.2 eV gave ZnO the wrong strongest line. They grow fast as a gap narrows, so any error in the gap shows in them, and a laser of 2.33 eV that is near the real gap, or above it, gives other strengths, by resonance.", "Polar modes are given at their transverse frequencies, with only the Raman area that is scattered within about 15 cm⁻¹ of those. Their longitudinal and oblique waves scatter at other frequencies, up to 1482 cm⁻¹, and are left out of the lines, the total and the shares."]}, "run_times": {"this_property": ["r²SCAN DFPT Γ-point phonons, permittivity and Born charges with their ground state (18 atoms, 75 k-points, further k-points of its own for the field's response): 71 s on 16 vCPUs (Intel Xeon).", "r²SCAN DFPT Raman tensors and χ⁽²⁾ with their ground state (18 atoms, 4×4×4 k-mesh, further k-points of its own for the field's response): 85 s on 16 vCPUs (Intel Xeon).", "Together these used 42 vCPU-minutes."]}}